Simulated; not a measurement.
{"formula": "MgZnSe2", "space_group": "Cm", "property": "point defect", "of": {"defect": "N on Se's site", "site": ["Se", "2a", 0.4371, 0, 0.8005]}, "method": {"name": "r²SCAN+rVV10 supercell at one k-point, searched from several starting structures in PBEsol, corrected for its size, and set against HSE06's band edges", "program": "VASP 6.6.1, with our DFT code for the band edges and the permittivity, and pydefect 0.10.1 for the correction", "known_error": "Twenty-four acceptors' levels were 0.26 eV from measured ones on average, and mostly too deep, and localised holes were up to 0.8 eV too deep; formation energies were 0.5 eV off for Schottky and Frenkel pairs, nearly all in halides, and a like calculation of neutral oxygen vacancies was 0.8 eV off."}, "notes": ["Charges from +3 to −1 were calculated, in a supercell of 48 atoms whose images lie 10.8 Å apart. There, at one mean-value k-point, away from Γ, VASP relaxed 16 defect structures with PBEsol, and then, with r²SCAN+rVV10, the best at each charge that the defect held. A relaxation stops, often at its first step in the second functional, once it is predicted to gain under 4 meV more in the first or 8 meV in the second, and that gain is counted. One that runs out of steps may have up to 50 meV left. The size correction (after Kumagai and Oba) uses a static permittivity of 7.8 to 8.1 by axis. Of three sites it is on the one that is lowest at a charge of −1, by 0.11 and 0.35 eV in PBEsol. Its other charges were started only there, and on another site its levels may differ. Of the four sites that Se has, only three were calculated.", "The remaining notes are on the crystal's structure and ground state.", "The gap in r²SCAN+rVV10 is typically 20 to 30% too narrow, by our tests."], "caution": "Some of these results are doubtful; see the notes after them.", "structure": {"cell": {"a": 13.558, "b": 4.078, "c": 7.106, "beta": 99.82}, "sites": [["Mg", "2a", 0, 0, 0], ["Mg", "2a", 0.2461, 0, 0.7402], ["Zn", "2a", 0.4944, 0, 0.492], ["Zn", "2a", 0.7483, 0, 0.2495], ["Se", "2a", 0.1913, 0, 0.0683], ["Se", "2a", 0.4371, 0, 0.8005], ["Se", "2a", 0.6781, 0, 0.5452], ["Se", "2a", 0.932, 0, 0.3161]], "relaxed_in": "r²SCAN+rVV10", "starting_structure": "a calculated one from the Alexandria database"}, "values": {"host_band_gap_eV": 3.0, "stable_charges": [0, -1], "further_charges_may_be_stable": true, "transition_levels": [{"charges": "0/-1", "above_valence_band_eV": 0.5, "below_conduction_band_eV": 2.5}], "formation_energy_with_fermi_level_at_valence_band_top_eV": {"+1": 3.07, "0": 2.49, "-1": 2.98}, "formation_energy_with_fermi_level_in_mid_gap_eV": 1.49, "growth_for_these_energies": {"favours_the_defect": "most", "chemical_potentials_from_elements_at_0_K_eV": {"N": -1.03, "Se": -1.66}, "in_equilibrium_with": ["the phases into which the crystal would decompose, in its place", "N₂ gas at 1000 K and 1 bar", "elemental Zn", "solid MgSe from the Materials Project"]}, "unpaired_electrons": {"0": 1, "-1": 0}}, "ground_state": {"method": "r²SCAN+rVV10", "program": "our DFT code", "energy_above_hull_meV_per_atom": 26, "magnetic_order": "none"}, "notes_on_the_results": {"notes": ["Aligned by the mean electrostatic potential, HSE06's valence-band top lies 0.34 eV below r²SCAN+rVV10's, and its conduction-band bottom 0.16 eV above r²SCAN+rVV10's, whose gap is 2.50 eV with the supercell's settings. Unless it is said below, a deep level stays put while those edges move, so its depth changes by that edge's shift.", "At the level (0/−1) the hole is localised on a single N (one with 3 Mg and 1 Zn neighbours), though it is at the point of spreading. Its energy is taken from the orbital that it empties, in the distorted cell with that orbital filled, since r²SCAN would spread it out, and moves with the valence-band top from r²SCAN to HSE06. In our tests holes that spread this far over their neighbours came out 0.2 to 0.3 eV too deep in a cell of the usual size. It isn't known whether the defect can turn positive, since no starting structure put a second hole into the first one's distortion.", "At a charge of −1, it has 1 Zn at 1.95 Å and 3 Mg at 2.02 Å, where Se had 1 Zn at 2.45 Å and 3 Mg at 2.55 Å. At a charge of 0 the defect has the localised hole. 44% of its orbital is on one N, with 10% on one Se and 6% on one Zn nearby. The N's bond to Zn, of 1.95 Å, lengthens by 0.04 Å, and its 3 bonds to Mg, of 2.02 Å, lengthen by between 0.08 and 0.20 Å.", "At a charge of +1 it or the atoms near it can rearrange, but the best such structure that was found misses being stable by 0.58 eV where it comes nearest: it has 1 Zn at 2.00 Å, 1 Se at 2.02 Å and 2 Mg at 2.09 Å, where Se had 1 Zn at 2.45 Å and 3 Mg at 2.55 Å (of which 1 Mg is now 4.35 Å away), and lies 1.2 Å off the site, and one Se atom has moved 0.9 Å towards the defect's site.", "These energies put the crystal 26 meV per atom above its competing phases of other formulas, which is within the functional's error, so it is taken as level with them, which narrows the chemical potentials' range or fixes them.", "The following capture's numbers are only for information, and aren't settled, since the carrier is loosely trapped, and in GaN such a one's emission came out 0.8 eV too low. At a charge of 0 the defect can capture an electron from the conduction-band bottom, which frees 2.50 eV. The atoms then move, by 1.8 amu^½ Å in mass-weighted distance, and give 0.43 eV to phonons, so the emission peaks at 2.07 eV. Of that relaxation, 0.12 eV is the correction for the cell's size, mostly for the ions' polarisation beyond it. The motion and its forces are only those within the cell. By the forces that set off that motion, the phonons' mean energy is 40 meV, and so the Huang–Rhys factor is 11. That makes the band 0.31 eV wide at half its height in the cold, and 0.39 eV at 300 K. The two states' parabolas cross 2.5 eV up, which is the classical barrier to capture without light. Any error in HSE06's gap passes into these energies.", "N₂ is taken as no richer than at 1000 K and 1 bar, and all else is at 0 K. With the Fermi level less than 0.01 eV below the conduction-band bottom its energy is below zero, so it would form until it had pushed the Fermi level back.", "Only the nearest neighbours are listed, so longer bonds may be left out. HSE06 often makes so wide a gap too narrow, by a few tenths of an eV or, in the widest, by over 2 eV, so levels may lie further from one edge or both than is given, and one just inside the true gap may be missed. The edges' error also passes into the formation energies of charged states, and of those with a shallow or localised carrier.", "Another form of this crystal is 2 meV per atom lower, so this one may be unstable to a distortion that this supercell can't hold."]}, "run_times": {"this_property": ["Our DFT code, r²SCAN single point, 2 runs (8 atoms): 10 s (60 k-points) and 20 s (225 k-points) on 4 vCPUs (AMD EPYC).", "Our DFT code, r²SCAN single point with band energies, 3 runs (8 atoms): from 9 s (60 k-points, bands at 5 k-points) to 26 s (96 k-points, bands at 4 k-points) on 4 vCPUs, summing to 60 s.", "Our DFT code, HSE06 single point (8 atoms, 64 k-points): 33 s on 16 vCPUs (AMD EPYC).", "Our DFT code, r²SCAN DFPT Γ-point phonons, permittivity and Born charges with their ground state (8 atoms, 80 k-points, further k-points of its own for the field's response): 43 s on 16 vCPUs (AMD EPYC).", "pydefect, finite-size charge corrections, 24 runs: 2 to 3 s each on 4 vCPUs, summing to 54 s.", "Its runs, timed or not, include those on the perfect crystal, and any on an element, but not those behind its hull of competing phases."]}}